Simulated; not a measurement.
{"formula": "BaLaAgTe3", "space_group": "P2_1/m", "property": "band gap", "method": {"name": "HSE06, without phonons or spin–orbit coupling, but for the values that name the coupling", "program": "dft", "known_error": "In our tests on 80 compounds of Cu or Ag, HSE06 missed the measured gap by 0.35 eV on average, and was usually too narrow."}, "notes": ["The change that spin–orbit coupling makes to the gap is from HSE06 made self-consistent with it.", "Coordinates of k are in the reciprocal axes of the conventional cell."], "caution": "The crystal's structure or ground state is in some doubt; see the notes after the results.", "structure": {"cell": {"a": 9.491, "b": 4.591, "c": 10.1, "beta": 103.83}, "sites": [["Ag", "2e", 0.0801, 0.25, 0.0812], ["Ba", "2e", 0.1893, 0.25, 0.7419], ["La", "2e", 0.6763, 0.25, 0.6649], ["Te", "2e", 0.0978, 0.25, 0.3683], ["Te", "2e", 0.5616, 0.25, 0.3337], ["Te", "2e", 0.766, 0.25, 0.9876]], "relaxed_in": "r²SCAN+rVV10", "starting_structure": "a calculated one from the Open Quantum Materials Database"}, "values": {"band_gap_eV": 1.35, "gap_type": "indirect, but nearly direct", "valence_top_at": "Γ", "conduction_bottom_at": "zone-boundary point k = (0, 0, 0.5)", "least_direct_gap_eV": 1.38, "least_direct_gap_at": "Γ", "band_gap_with_spin_orbit_eV": 1.18, "gap_type_with_spin_orbit": "indirect", "least_direct_gap_with_spin_orbit_eV": 1.21}, "ground_state": {"method": "r²SCAN+rVV10", "program": "dft", "energy_above_hull_meV_per_atom": 24, "band_gap_eV": 1.03, "band_gap_with_spin_orbit_eV": 0.91, "magnetic_order": "none"}, "notes_on_the_results": {"notes": ["The remaining notes are on the crystal's structure and ground state.", "The crystal's relaxation moved far from the starting structure.", "The crystal lies 24 meV per atom above another structure of this formula, one built by analogy with a form of BaYAgTe₃, in space group Cmcm."]}, "run_times": {"this_property": ["HSE06 single point with band energies (12 atoms, 48 k-points, bands at 2 k-points): 34 s on 32 vCPUs (AMD EPYC).", "HSE06 single point with band energies (12 atoms, 12 k-points, bands at 1 k-point): 17 s on 16 vCPUs (AMD EPYC).", "HSE06+SOC single point with band energies (12 atoms, 12 k-points, bands at 1 k-point): 45 s on 32 vCPUs (AMD EPYC).", "Together these used 47 vCPU-minutes."]}}